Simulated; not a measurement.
{"formula": "Y4GeAs2Se", "space_group": "P2/m", "property": "relaxed structure and formation energy", "method": {"name": "r²SCAN", "program": "dft", "known_error": "On compounds other than oxides and halides in our tests, it missed measured formation enthalpies by 0.06 eV per atom and volumes by 1.6% on average. Its competing phases and elements may have used any of our builds. Put on one zero, their energies agreed within 0.13 meV per atom in nine of ten, but about one magnetic run in fifty ended in another state."}, "notes": ["A learned potential took the relaxation's first steps, and DFT finished it. No distortion of lower symmetry was looked for, except any that an order of spins or orbitals brings, so the crystal may be unstable against one.", "The hull is built from a list of measured and predicted phases of these elements, in the same method. Most of those were relaxed by a learned potential and then loosely by DFT, which in a few left the potential's cell as it was.", "In our tests the cohesive energies of 22 transition metals missed by 0.4 eV per atom on average, and a compound carries its elements' errors in proportion.", "The states at the Fermi level are averaged over about 0.1 eV.", "A label such as Y1 counts that element's sites, in the structure's order.", "The formation energy is relative to hcp Y (ferromagnetic in r²SCAN, unlike the real metal; the moments lower that metal by about 40 meV per Y atom), diamond Ge, black As (not its usual form) and trigonal Se.", "Our list of phases has no other structure of this formula, so none was compared."], "values": {"formation_energy_eV_per_atom": -1.72, "energy_above_hull_meV_per_atom": 12, "cohesive_energy_eV_per_atom": 5.3, "band_gap_eV": 0.0, "states_at_fermi_level_per_eV_per_atom": 0.12, "unenhanced_sommerfeld_coefficient_mJ_per_K2_per_mol_of_atoms": 0.28, "density_g_per_cm3": 5.5, "volume_Å3_per_atom": 24.78, "magnetic_order": "none", "dimensions_of_bonding": 3, "is_polar": false, "nearest_neighbours_Å": {"Y–As": 2.87, "Y–Ge": 2.89, "Y–Se": 2.94}, "neighbours": {"Y1": "3 As (2 at 2.87 and 1 at 2.94 Å), 1 Ge at 2.89 Å and 2 Se at 2.96 Å", "Y2": "3 As (1 at 2.88 and 2 at 2.92 Å), 2 Ge at 2.91 Å and 1 Se at 2.94 Å [YAs₃Se, with angles of 89, 90 and 180°]", "Ge": "6 Y (2 at 2.89 and 4 at 2.91 Å) [octahedron]", "As1": "6 Y (4 at 2.87 and 2 at 2.88 Å)", "As2": "6 Y (4 at 2.92 and 2 at 2.94 Å)", "Se": "6 Y (2 at 2.94 and 4 at 2.96 Å)"}, "lowest_mixture_of_other_formulas": [{"formula": "Y6As5Se", "space_group": "C2/m", "share_of_atoms": 0.6, "formation_energy_eV_per_atom": -1.903, "structure_is_from": "Alexandria"}, {"formula": "Y2GeSe", "space_group": "I4_1/amd", "share_of_atoms": 0.3, "formation_energy_eV_per_atom": -1.643, "structure_is_by_analogy": true}, {"formula": "YGe", "space_group": "Cmcm", "share_of_atoms": 0.1, "formation_energy_eV_per_atom": -0.977, "structure_is_from": "the Materials Project"}], "energy_above_that_mixture_meV_per_atom": 12}, "structure": {"cell": {"a": 7.139, "b": 4.112, "c": 7.153, "beta": 109.23}, "sites": [["Y", "2m", 0.2556, 0, 0.7599], ["Y", "2n", 0.2512, 0.5, 0.2463], ["Ge", "1a", 0, 0, 0], ["As", "1e", 0.5, 0.5, 0], ["As", "1g", 0.5, 0, 0.5], ["Se", "1f", 0, 0.5, 0.5]], "relaxed_in": "r²SCAN", "before_relaxation": {"source": "a calculated one from the Alexandria database", "space_group": "P2/m", "cell": {"a": 7.157, "b": 4.112, "c": 7.168, "beta": 109.24}, "sites": [["Y", "2m", 0.2554, 0, 0.7588], ["Y", "2n", 0.252, 0.5, 0.2474], ["Ge", "1a", 0, 0, 0], ["As", "1e", 0.5, 0.5, 0], ["As", "1g", 0.5, 0, 0.5], ["Se", "1f", 0, 0.5, 0.5]]}}, "notes_on_the_results": {"notes": ["Through its 3 As and 2 Se, Y1 shares edges with 8 Y, and corners with 9 Y (Y–As/Se–Y 89 to 180°). Through its 3 As and 1 Se, Y2 shares edges with 5 Y, and corners with 10 Y (Y–As/Se–Y 89 to 180°). That count leaves out Ge.", "No lower state came from starting with parallel spins.", "Its electrons could fill whole bands, but these overlap the next by at least 1.11 eV."]}, "run_times": {"relaxation_and_ground_state": ["The learned potential PET-MAD, first guess at the structure, which DFT may not use (8 atoms): 14 s on 4 vCPUs (Intel Xeon).", "r²SCAN single point, 4 runs (8 atoms): from 17 s (168 k-points, light settings) to 24 s (168 k-points, spin-polarised, light settings) on 4 vCPUs (AMD EPYC), summing to 82 s.", "r²SCAN single point (8 atoms, 420 k-points): 10 s on 16 vCPUs (AMD EPYC).", "r²SCAN relaxation (8 atoms, 210 k-points, 6 steps): 14 s on 16 vCPUs (AMD EPYC).", "r²SCAN single point with band energies (8 atoms, 240 k-points, bands at 324 k-points): 12 s on 16 vCPUs (AMD EPYC).", "Together these used 16 vCPU-minutes."]}}